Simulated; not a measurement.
{"formula": "InP", "space_group": "F-43m", "property": "point defect", "of": {"defect": "Ce on In's site"}, "method": {"name": "HSE06 supercell at one k-point, with the atoms relaxed from where r²SCAN+rVV10 left them after a search in PBEsol, and corrected for its size, with r²SCAN+rVV10's changes of energy in a larger supercell of 128 atoms", "program": "VASP 6.6.1, with our DFT code for the band gap and the permittivities, and pydefect 0.10.1 for the correction", "known_error": "Levels of a 4f shell weren't checked against measurement, but in r²SCAN Eu's lay 1.1 and 2.9 eV nearer the valence band, in two crystals, than an empirical model of spectra puts them; those tests had no larger supercell and no relaxation in the hybrid."}, "notes": ["Charges from +1 to −3 were calculated, in a supercell of 54 atoms whose images lie 12.5 Å apart. There, at one mean-value k-point, away from Γ, VASP relaxed 22 defect structures with PBEsol, and then, with r²SCAN+rVV10, the best at each charge that the defect held. A relaxation stops, often at its first step in the second functional, once it is predicted to gain under 4 meV more in the first or 8 meV in the second, and that gain is counted. One that runs out of steps may have up to 50 meV left. The size correction (after Kumagai and Oba) uses a static permittivity of 12.5.", "Only the nearest neighbours are listed, so longer bonds may be left out."], "caution": "Some of these results are doubtful; see the notes after them.", "values": {"host_band_gap_eV": 1.42, "stable_charges": [0], "further_charges_may_be_stable": true, "transition_levels": []}, "structure": {"cell": {"a": 5.886}, "sites": [["In", "4a", 0, 0, 0], ["P", "4c", 0.25, 0.25, 0.25]], "relaxed_in": "r²SCAN+rVV10", "starting_structure": "a measured one from the Crystallography Open Database"}, "ground_state": {"method": "r²SCAN+rVV10", "program": "our DFT code", "energy_above_hull_meV_per_atom": 0, "magnetic_order": "none"}, "notes_on_the_results": {"notes": ["VASP then relaxed the perfect cell and five of the defect's structures in HSE06, on the same lattice but without dispersion forces. The perfect cell's atoms hardly moved. The valence-band top is the perfect cell's highest level, moved by r²SCAN's step from its k-point to the true top, and the gap of 1.4 eV is HSE06's by our DFT code.", "With r²SCAN+rVV10, VASP also relaxed the states that are stable or nearly so in a larger supercell, of 128 atoms whose images lie 16.6 Å apart, and corrected them likewise. That changed their energies by +0.08 eV at +1 and −0.05 eV at 0. HSE06 wasn't run in that cell, and its energies at those charges are given the same changes. A still larger cell might move a level by up to as much again, either way.", "The defect is neutral at every Fermi level, with no level found in the gap. No positive state was found to be stable in the gap (though the crossing (+1/0) lies only 0.39 eV inside the valence band). No negative state was found to be stable in the gap.", "Counting from the valence-band top, the study from r²SCAN+rVV10's energies, in the same gap, has (+1/0) at 0.25 eV.", "At a charge of 0, with one unpaired electron and 96% of the atoms' spin on one Ce, it has 4 P at 2.75 to 2.78 Å, where In had 4 P at 2.55 Å.", "At a charge of −1 the run of a structure that isn't among the stable ones in r²SCAN didn't finish soundly, and is left out.", "The defect's own relaxation in HSE06 gained 0.06 eV at +1, 0.07 eV at 0, 0.02 eV at −2 and 0.10 eV at −3.", "Where Ce has a partly filled d or f shell, its levels are less sure, since its starting structures and spins are r²SCAN's, and a hybrid too can misplace such a shell. Spin–orbit coupling is left out, though it is strong in the f shell of Ce.", "The remaining notes are on the crystal's structure and ground state.", "At its size, the gap in r²SCAN+rVV10 is typically 20 to 40% too narrow, by our tests, and can be under half the real one."]}, "run_times": {"this_property": ["Our DFT code, r²SCAN single point, 2 runs (2 atoms): 2 s (6×6×6 k-mesh) and 3 s (9×9×9 k-mesh) on 4 vCPUs (Intel Xeon).", "Our DFT code, r²SCAN single point with band energies, 3 runs (2 atoms): from 4 s (7×7×7 k-mesh, bands at 4 k-points) to 7 s (6×6×6 k-mesh, bands at 45 k-points) on 4 vCPUs, summing to 17 s.", "Our DFT code, HSE06 single point with band energies (2 atoms, 7×7×7 k-mesh, bands at 2 k-points): 11 s on 16 vCPUs (AMD EPYC).", "Our DFT code, r²SCAN DFPT Γ-point phonons, permittivity and Born charges with their ground state (2 atoms, 432 k-points, 2,000-point k-mesh for the density and further k-points of its own for the field's response): 14 s on 4 vCPUs (AMD EPYC).", "pydefect, finite-size charge corrections, 27 runs: 2 to 6 s each on 4 vCPUs, summing to 67 s.", "Its runs, timed or not, include those on the perfect crystal, and the semilocal search for the defect's structures."]}}